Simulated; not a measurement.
{"material": "amorphous SiO₂/largely crystalline HfO₂ with an oxide layer of 75% Y and 25% Tl", "family": "dipole layers between amorphous silica and largely crystalline hafnia", "design": {"dopant": "Tl", "codopant": "Y", "share": 75}, "added_cations_1e14_per_cm2": {"Tl": 1.81, "Y": 5.44}, "method": "Learned potentials made this structure. NEP89 quenched the two films, and PET-MAD relaxed them, and then, with every mass set to 25 u, melted the middle of the stack at 5000 K, held it at 3200 K for 4.5 ps, cooled it to 1400 K in 9 ps and then to 100 K, and relaxed it. r²SCAN at 500 eV (PAW, Γ point, dipole correction) then relaxed it for up to 12 steps, towards 0.12 eV/Å. Atoms tagged 0 stayed where the potentials put them, and those tagged 2 moved as one body. The undoped stacks' and crystalline oxides' values were calculated beforehand in the DFT code, with the same PAW files. A threshold shift is the vacuum step of a blank, which is the same stack with a layer of HfO₂, less this stack's.", "check_against_measurements": "This method missed its check: for six elements, differences between mean shifts were 0.32 V off, where 0.25 was allowed and predicting no change gives 0.44. That supports a large change's direction, and not its size. The other quantities are unchecked. No measured shift was compared for Tl. Measured with Y alone, in other stacks: −0.14 V for 0.1 nm of its oxide, and −0.22 V for 0.7 nm (Zheng et al., IEEE Transactions on Electron Devices, 2022).", "limits": "There is no silicon channel, gate metal or fixed charge, and the layer was put at the interface by hand. The potentials have no explicit long-range electrostatics. PET-MAD's energies favour large dipoles more than r²SCAN's do, so it probably exaggerates differences between layers. The slab's free faces can set its gap. The melt's height is fixed by an assumed volume for each oxide, which the added thickness mostly repeats.", "note": "This is one small glass. Its step scatters from glass to glass by 0.6 to 1.2 V, depending on the layer, so only the mean of many is a prediction. A state's shares are as the DFT code divides it among the atoms, and another division would give other shares.", "zero_of_the_shifts": "The blank only adds HfO₂ to HfO₂, which should shift nothing, yet its vacuum step lies 0.26 ± 0.05 V from that of the stack with no layer, for an unknown cause. So the zero of these shifts is unsure by about that much, and those from the blank were mostly more negative than the measured ones.", "threshold_shift_of_all_cells_V": {"mean": -0.614, "standard_error": 0.071, "cells": 126, "mean_from_the_stack_with_no_layer": -0.345}, "r2SCAN": {"vacuum_step_hafnia_less_silica_eV": -0.518, "slab_gap_eV": 3.34, "highest_filled_state_shares": {"Si": 0.0, "O": 0.94, "Hf": 0.06, "Tl": 0.0, "Y": 0.0}, "lowest_empty_state_shares": {"Si": 0.0, "O": 0.4, "Hf": 0.6, "Tl": 0.0, "Y": 0.0}, "threshold_shift_V": -0.643, "largest_force_left_eV_per_angstrom": 0.094, "dopants": {"Tl": {"effective_coordination_number": 3.79, "oxygen_bond_angstrom": 2.693, "share_of_its_oxygens_on_Si": 0.75, "share_of_its_oxygens_on_Hf": 0.25}, "Y": {"effective_coordination_number": 5.33, "oxygen_bond_angstrom": 2.253, "share_of_its_oxygens_on_Si": 0.46, "share_of_its_oxygens_on_Hf": 0.54}}, "Si_O_Si_bridges": 42, "oxygens_on_one_Si": 13, "O_O_bonds": 0}, "structure_from_the_learned_potentials": {"cell_angstrom": [10.5, 10.5, 30.0], "elements": "Si Si O O Si O Si O Si Si O O O O O O Si O O Si O O Si O O O O O Si O O O O Si O O Si Si O O Si O Si Si O O Si Si O O O O O O Si O O O O O O O Si O O Si O Si Si O O Si O O O O O O Hf O Hf O O O Hf O O O O O O O Hf O O Hf O O O Hf O Hf Hf Hf Hf O Hf O Hf Hf O Hf O O O O O Hf O O Hf Hf O O Hf Hf O O O O O O O O O Hf Hf O O O Hf O Hf Hf Tl O Y O O Tl O Y O O O Y Y Y Y O O O", "tags": "010100001110000111011110010011111110011000011100010101100011100111101110222111122111211111221222111121221221211221212112212121111211122211211112111111111111111111", "positions_angstrom": [[4.026, 0.804, 6.382], [8.932, 3.962, 10.486], [7.85, 9.579, 5.536], [8.02, 4.875, 9.559], [6.425, 9.243, 6.293], [7.815, 1.216, 8.749], [9.622, 6.257, 6.211], [5.628, 2.714, 9.029], [7.534, 6.887, 12.332], [2.838, 2.422, 11.116], [9.179, 4.212, 12.079], [0.784, 2.546, 5.691], [5.471, 4.987, 5.742], [0.204, 5.222, 5.51], [9.85, 6.064, 7.829], [7.237, 7.001, 10.655], [6.848, 1.928, 9.822], [1.231, 10.055, 9.704], [6.724, 6.075, 7.803], [6.858, 5.954, 9.449], [10.357, 4.179, 9.779], [3.642, 3.749, 10.547], [10.123, 5.361, 12.79], [9.876, 7.841, 5.864], [8.093, 5.905, 5.701], [7.125, 8.303, 12.971], [2.8, 4.302, 5.63], [1.184, 4.244, 7.703], [10.346, 1.373, 16.925], [6.164, 0.968, 10.928], [1.5, 6.28, 9.523], [2.441, 1.807, 9.674], [6.343, 2.806, 15.858], [4.678, 4.015, 9.33], [5.445, 5.313, 9.931], [3.598, 0.368, 7.915], [8.024, 10.09, 8.659], [1.039, 7.056, 10.927], [6.801, 5.62, 13.016], [4.524, 2.376, 6.226], [1.084, 0.961, 5.994], [5.212, 10.276, 5.909], [9.383, 9.387, 6.105], [0.88, 9.107, 13.181], [0.132, 4.549, 14.073], [3.841, 1.448, 11.972], [1.238, 4.073, 6.091], [2.177, 0.593, 8.704], [4.113, 4.438, 7.882], [10.291, 7.898, 10.332], [6.049, 7.687, 5.895], [0.878, 5.77, 11.888], [2.629, 0.649, 5.513], [8.754, 9.843, 10.098], [5.444, 1.556, 12.306], [6.734, 9.429, 7.895], [9.28, 9.691, 7.71], [1.032, 0.646, 7.582], [8.031, 2.655, 10.658], [1.595, 2.801, 12.0], [1.66, 8.164, 11.986], [10.432, 10.447, 5.412], [4.257, 4.004, 6.325], [10.092, 8.899, 14.268], [1.908, 10.025, 16.348], [10.344, 9.522, 10.445], [10.378, 9.964, 12.045], [0.467, 5.274, 8.723], [2.592, 9.786, 14.894], [1.923, 8.345, 14.477], [1.688, 0.075, 13.714], [6.55, 6.152, 6.208], [5.491, 9.812, 23.776], [7.957, 8.393, 22.433], [2.941, 9.936, 23.889], [0.976, 1.331, 18.165], [0.945, 6.591, 16.397], [0.143, 1.131, 21.853], [2.687, 3.0, 18.65], [10.464, 9.963, 23.932], [9.793, 1.389, 23.579], [3.776, 8.484, 18.008], [0.17, 8.304, 21.832], [6.605, 10.184, 20.237], [9.56, 4.726, 23.446], [9.309, 6.661, 20.0], [5.75, 3.119, 12.558], [9.191, 8.017, 17.613], [8.364, 4.362, 15.749], [0.249, 4.818, 21.828], [3.052, 6.593, 23.817], [7.981, 4.541, 22.262], [5.372, 1.3, 19.653], [0.556, 3.052, 23.726], [8.426, 6.419, 23.907], [6.712, 9.997, 22.206], [9.006, 1.978, 17.665], [4.054, 2.964, 20.12], [5.41, 4.915, 21.783], [0.353, 8.463, 16.215], [5.52, 1.337, 21.97], [5.168, 8.375, 19.612], [4.196, 8.275, 23.327], [1.886, 3.048, 22.2], [7.939, 9.91, 17.704], [2.709, 8.302, 21.913], [1.597, 9.999, 22.283], [9.821, 10.372, 16.601], [4.248, 1.089, 23.58], [10.244, 1.4, 19.864], [1.306, 6.549, 20.064], [9.618, 8.068, 23.484], [0.366, 6.478, 23.788], [5.401, 8.312, 21.681], [2.786, 4.84, 21.972], [8.852, 1.725, 13.696], [5.773, 1.779, 24.588], [5.237, 4.782, 19.663], [9.276, 10.097, 19.417], [8.643, 2.998, 24.288], [6.922, 6.367, 22.389], [10.343, 4.751, 19.766], [8.031, 0.909, 22.858], [9.308, 3.053, 20.144], [4.315, 4.976, 23.481], [7.844, 6.597, 18.57], [6.737, 6.476, 20.255], [3.705, 1.355, 17.952], [4.22, 6.59, 19.705], [3.472, 3.053, 23.65], [4.081, 10.145, 19.871], [7.301, 9.902, 15.751], [3.762, 4.58, 18.137], [5.544, 6.805, 23.764], [2.726, 1.184, 22.058], [1.679, 6.503, 22.219], [7.442, 3.508, 17.382], [6.709, 8.32, 18.228], [6.004, 4.332, 24.268], [1.351, 2.878, 20.223], [2.613, 10.071, 18.45], [6.451, 5.268, 17.923], [10.436, 8.349, 19.694], [6.833, 2.846, 23.348], [4.366, 5.235, 12.656], [1.338, 10.046, 20.17], [8.134, 10.116, 13.664], [1.146, 4.417, 18.196], [0.486, 2.373, 15.837], [5.673, 7.65, 15.085], [6.38, 0.684, 17.91], [10.427, 4.672, 16.277], [1.194, 8.504, 18.174], [9.142, 6.657, 12.755], [6.44, 3.044, 19.207], [2.554, 6.509, 18.227], [0.418, 2.144, 13.609], [5.563, 0.799, 15.845], [7.462, 3.488, 13.917], [4.144, 9.937, 14.943], [6.098, 0.772, 13.566], [9.034, 4.913, 18.154]]}, "structure_after_r2SCAN": {"cell_angstrom": [10.5, 10.5, 30.0], "elements": "Si Si O O Si O Si O Si Si O O O O O O Si O O Si O O Si O O O O O Si O O O O Si O O Si Si O O Si O Si Si O O Si Si O O O O O O Si O O O O O O O Si O O Si O Si Si O O Si O O O O O O Hf O Hf O O O Hf O O O O O O O Hf O O Hf O O O Hf O Hf Hf Hf Hf O Hf O Hf Hf O Hf O O O O O Hf O O Hf Hf O O Hf Hf O O O O O O O O O Hf Hf O O O Hf O Hf Hf Tl O Y O O Tl O Y O O O Y Y Y Y O O O", "tags": "010100001110000111011110010011111110011000011100010101100011100111101110222111122111211111221222111121221221211221212112212121111211122211211112111111111111111111", "positions_angstrom": [[4.026, 0.804, 6.382], [8.921, 3.983, 10.472], [7.85, 9.579, 5.536], [8.014, 4.934, 9.594], [6.425, 9.243, 6.293], [7.815, 1.216, 8.749], [9.622, 6.257, 6.211], [5.628, 2.714, 9.029], [7.493, 6.958, 12.268], [2.81, 2.461, 11.053], [9.178, 4.24, 12.058], [0.784, 2.546, 5.691], [5.471, 4.987, 5.742], [0.204, 5.222, 5.51], [9.85, 6.064, 7.829], [7.194, 7.096, 10.597], [6.848, 1.93, 9.813], [1.256, 10.042, 9.679], [6.724, 6.075, 7.803], [6.842, 5.995, 9.442], [10.348, 4.188, 9.771], [3.615, 3.782, 10.499], [10.105, 5.428, 12.731], [9.876, 7.841, 5.864], [8.093, 5.905, 5.701], [7.105, 8.37, 12.923], [2.8, 4.302, 5.63], [1.184, 4.244, 7.703], [10.338, 1.497, 16.787], [6.173, 0.955, 10.906], [1.508, 6.303, 9.483], [2.377, 1.86, 9.617], [6.284, 2.938, 15.738], [4.69, 4.027, 9.323], [5.444, 5.33, 9.923], [3.598, 0.368, 7.915], [8.024, 10.09, 8.659], [1.039, 7.106, 10.865], [6.754, 5.68, 12.917], [4.524, 2.376, 6.226], [1.084, 0.961, 5.994], [5.212, 10.276, 5.909], [9.383, 9.387, 6.105], [0.877, 9.186, 13.094], [0.155, 4.638, 14.0], [3.812, 1.454, 11.866], [1.238, 4.073, 6.091], [2.177, 0.593, 8.704], [4.113, 4.438, 7.882], [10.274, 7.92, 10.272], [6.049, 7.687, 5.895], [0.857, 5.834, 11.83], [2.629, 0.649, 5.513], [8.743, 9.849, 10.092], [5.402, 1.596, 12.232], [6.734, 9.429, 7.895], [9.28, 9.691, 7.71], [1.032, 0.646, 7.582], [8.026, 2.677, 10.638], [1.592, 2.873, 11.95], [1.658, 8.229, 11.897], [10.432, 10.447, 5.412], [4.257, 4.004, 6.325], [10.069, 8.976, 14.156], [1.875, 10.156, 16.212], [10.344, 9.542, 10.395], [10.381, 10.032, 11.965], [0.467, 5.274, 8.723], [2.575, 9.889, 14.775], [1.916, 8.441, 14.37], [1.671, 0.168, 13.597], [6.55, 6.152, 6.208], [5.49, 9.951, 23.608], [7.955, 8.532, 22.265], [2.94, 10.074, 23.721], [0.976, 1.43, 18.012], [0.892, 6.705, 16.275], [0.147, 1.275, 21.692], [2.692, 3.13, 18.483], [10.463, 10.102, 23.764], [9.791, 1.528, 23.411], [3.763, 8.628, 17.839], [0.168, 8.431, 21.668], [6.594, 10.314, 20.064], [9.558, 4.865, 23.278], [9.29, 6.806, 19.851], [5.696, 3.168, 12.42], [9.167, 8.152, 17.456], [8.34, 4.463, 15.606], [0.252, 4.963, 21.664], [3.051, 6.732, 23.649], [7.979, 4.68, 22.094], [5.371, 1.448, 19.52], [0.555, 3.191, 23.558], [8.424, 6.557, 23.739], [6.711, 10.136, 22.038], [9.037, 2.16, 17.534], [4.031, 3.1, 19.963], [5.412, 5.045, 21.616], [0.315, 8.574, 16.103], [5.519, 1.476, 21.802], [5.14, 8.517, 19.446], [4.194, 8.414, 23.159], [1.884, 3.187, 22.032], [7.918, 10.034, 17.586], [2.707, 8.441, 21.745], [1.596, 10.138, 22.115], [9.774, 10.515, 16.443], [4.246, 1.228, 23.412], [10.24, 1.549, 19.71], [1.29, 6.684, 19.898], [9.616, 8.207, 23.316], [0.364, 6.617, 23.62], [5.392, 8.457, 21.509], [2.785, 4.979, 21.804], [8.787, 1.804, 13.621], [5.772, 1.918, 24.42], [5.223, 4.932, 19.497], [9.276, 10.234, 19.265], [8.642, 3.137, 24.12], [6.92, 6.506, 22.221], [10.333, 4.892, 19.618], [8.03, 1.047, 22.69], [9.303, 3.195, 20.021], [4.314, 5.115, 23.313], [7.833, 6.728, 18.416], [6.718, 6.601, 20.085], [3.708, 1.494, 17.749], [4.197, 6.732, 19.534], [3.47, 3.192, 23.482], [4.069, 10.307, 19.695], [7.231, 9.994, 15.653], [3.759, 4.709, 17.966], [5.543, 6.944, 23.595], [2.724, 1.323, 21.89], [1.678, 6.642, 22.05], [7.414, 3.633, 17.245], [6.686, 8.452, 18.083], [6.002, 4.47, 24.1], [1.347, 3.005, 20.053], [2.594, 10.212, 18.291], [6.437, 5.404, 17.755], [10.431, 8.486, 19.552], [6.832, 2.985, 23.18], [4.3, 5.314, 12.597], [1.33, 10.176, 20.016], [8.082, 10.211, 13.601], [1.145, 4.551, 18.054], [0.496, 2.478, 15.699], [5.664, 7.807, 15.066], [6.416, 0.871, 17.783], [10.407, 4.766, 16.168], [1.185, 8.633, 18.028], [9.102, 6.7, 12.668], [6.426, 3.2, 19.077], [2.534, 6.635, 18.063], [0.347, 2.236, 13.508], [5.494, 0.935, 15.78], [7.389, 3.569, 13.816], [4.128, 10.03, 14.838], [6.046, 0.864, 13.52], [9.007, 5.037, 18.019]]}, "run_times": ["melt and quench of 2 cells with the learned potential PET-MAD, 64 runs (162 atoms): 1,993 to 5,493 s each on 4 vCPUs (AMD EPYC, Intel Xeon).", "r²SCAN relaxation, 126 runs (162 atoms): 98 to 1,571 s each on 16 vCPUs (AMD EPYC, Intel Xeon).", "HSE06 single point, 3 runs (162 atoms): 834 to 1,563 s each on 16 vCPUs (Intel Xeon)."]}